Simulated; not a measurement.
{"formula": "Ag3Au2Ga", "space_group": "Pmm2", "property": "relaxed structure and formation energy", "method": {"name": "r²SCAN", "program": "dft", "known_error": "On alloys and other crystals with few anions or none in our tests, it missed measured formation enthalpies by 0.05 eV per atom and volumes by 1.5% on average. Its competing phases and elements may have used any of our builds. Put on one zero, their energies agreed within 0.13 meV per atom in nine of ten, but about one magnetic run in fifty ended in another state."}, "notes": ["A learned potential took the relaxation's first steps, and DFT finished it. No distortion of lower symmetry was looked for, except any that an order of spins or orbitals brings, so the crystal may be unstable against one.", "The values with spin–orbit coupling rest on a further run, with no atom moved. All the others leave it out.", "The hull is built from a list of measured and predicted phases of these elements, in the same method. Most of those were relaxed by a learned potential and then loosely by DFT, which in a few left the potential's cell as it was.", "In our tests the cohesive energies of 22 transition metals missed by 0.4 eV per atom on average, and a compound carries its elements' errors in proportion.", "The states at the Fermi level are averaged over about 0.1 eV.", "A label such as Ag1 counts that element's sites, in the structure's order.", "The formation energy is relative to fcc Ag, fcc Au and α-Ga.", "Our list of phases has no other structure of this formula, so none was compared."], "structure": {"cell": {"a": 2.811, "b": 4.612, "c": 7.991}, "sites": [["Ag", "1a", 0, 0, 0], ["Ag", "1a", 0, 0, 0.3382], ["Ag", "1b", 0, 0.5, 0.514], ["Au", "1c", 0.5, 0, 0.6742], ["Au", "1d", 0.5, 0.5, 0.1697], ["Ga", "1b", 0, 0.5, 0.8426]], "relaxed_in": "r²SCAN", "before_relaxation": {"source": "a calculated one from the Alexandria database", "space_group": "Pmm2", "cell": {"a": 2.87, "b": 4.63, "c": 8.074}, "sites": [["Ag", "1a", 0, 0, 0], ["Ag", "1a", 0, 0, 0.3382], ["Ag", "1b", 0, 0.5, 0.5164], ["Au", "1c", 0.5, 0, 0.6739], ["Au", "1d", 0.5, 0.5, 0.1713], ["Ga", "1b", 0, 0.5, 0.8431]]}}, "values": {"formation_energy_eV_per_atom": -0.005, "energy_above_hull_meV_per_atom": 108, "cohesive_energy_eV_per_atom": 3.05, "band_gap_eV": 0.0, "states_at_fermi_level_per_eV_per_atom": 0.25, "unenhanced_sommerfeld_coefficient_mJ_per_K2_per_mol_of_atoms": 0.59, "density_g_per_cm3": 12.62, "volume_Å3_per_atom": 17.27, "magnetic_order": "none", "formation_energy_with_spin_orbit_eV_per_atom": -0.006, "band_gap_with_spin_orbit_eV": 0.0, "states_at_fermi_level_with_spin_orbit_per_eV_per_atom": 0.25, "dimensions_of_bonding": 3, "is_polar": true, "nearest_neighbours_Å": {"Ag–Ga": 2.63, "Ag–Ag": 2.7, "Au–Au": 2.81}, "neighbours": {"Ag1": "2 Ga at 2.63 Å, 3 Ag (1 at 2.70 and 2 at 2.81 Å) and 6 Au (2 at 2.96 and 4 at 3.02 Å)", "Ag2": "5 Ag (3 at 2.70 and 2 at 2.81 Å) and 6 Au (4 at 3.02 and 2 at 3.03 Å)", "Ag3": "1 Ga at 2.63 Å, 4 Ag (2 at 2.70 and 2 at 2.81 Å) and 6 Au (4 at 2.99 and 2 at 3.09 Å)", "Au1": "2 Au at 2.81 Å, 8 Ag (2 at 2.96, 4 at 2.99 and 2 at 3.03 Å) and 4 Ga at 3.02 Å", "Au2": "2 Au at 2.81 Å, 2 Ga at 2.97 Å and 10 Ag (8 at 3.02 and 2 at 3.09 Å)", "Ga": "3 Ag at 2.63 Å, 2 Ga at 2.81 Å and 6 Au (2 at 2.97 and 4 at 3.02 Å)"}, "lowest_mixture_of_other_formulas": [{"formula": "Ag3Au", "space_group": "Pm-3m", "share_of_atoms": 0.667, "formation_energy_eV_per_atom": -0.059, "structure_is_from": "the Materials Project"}, {"formula": "AuGa", "space_group": "Pnma", "share_of_atoms": 0.333, "formation_energy_eV_per_atom": -0.219, "structure_is_from": "the Materials Project"}], "energy_above_that_mixture_meV_per_atom": 108}, "notes_on_the_results": {"notes": ["No lower state came from starting with parallel spins."]}, "run_times": {"relaxation_and_ground_state": ["The learned potential PET-MAD, first guess at the structure, which DFT may not use (6 atoms): 12 s on 4 vCPUs (AMD EPYC).", "r²SCAN single point, 5 runs (6 atoms): from 10 s (324 k-points, light settings) to 22 s (840 k-points) on 4 vCPUs (AMD EPYC), summing to 78 s.", "r²SCAN relaxation (6 atoms, 352 k-points, 5 steps): 19 s on 4 vCPUs (AMD EPYC).", "r²SCAN single point with band energies (6 atoms, 440 k-points, bands at 336 k-points): 13 s on 16 vCPUs (AMD EPYC).", "r²SCAN single point with density of states (6 atoms, 216 k-points, 1,728-point k-mesh for the density of states): 38 s on 4 vCPUs (AMD EPYC).", "r²SCAN+SOC single point with density of states (6 atoms, 216 k-points, 1,728-point k-mesh for the density of states): 28 s on 16 vCPUs (Intel Xeon).", "Together these used 21 vCPU-minutes."]}}